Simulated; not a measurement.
{"formula": "Sr6SnO8", "space_group": "Fm-3m", "property": "Seebeck coefficient against doping and temperature", "of": {"carriers": "electrons"}, "method": {"name": "Boltzmann equation at a constant relaxation time, on r²SCAN's bands with spin–orbit coupling", "program": "The DFT code and BoltzTraP2 26.3.1"}, "notes": ["BoltzTraP2 interpolated the bands from 54 k-points that symmetry leaves distinct, and misses further points near the edges by about 2 meV.", "Each mass is that of one parabolic band with as many electrons and the same conductivity or Seebeck coefficient.", "While one sign of carrier conducts, the coefficient depends on how the relaxation time changes with energy, and not on its length. The second set of values has scattering in proportion to the density of states, which in doped crystals missed measurements by more, nearly always falling short, and sometimes had the wrong sign.", "The highest power factor is sought among the dopings of 10¹⁷ to 10²¹ per cm³ that give the coefficient the carriers' own sign, and leave the Fermi level within 0.5 eV of the gap.", "Doping only moves the Fermi level in the static crystal's bands, which is crude at 10²¹ per cm³. Phonon drag and polarons are left out, and whether the crystal can be so doped or so heated isn't calculated.", "The remaining notes are on the crystal's structure and ground state.", "The gap in r²SCAN is typically 20 to 30% too narrow, by our tests."], "caution": "Some of these results are doubtful; see the notes after them.", "values": {"net_doping_per_cm3": [1e+18, 1e+19, 1e+20, 1e+21], "seebeck_coefficient_microvolt_per_K": {"300 K": [-376, -188, -56, null], "600 K": [-466, -272, -106, null], "900 K": [-520, -324, -145, null]}, "seebeck_coefficient_with_scattering_by_density_of_states_microvolt_per_K": {"300 K": [-326, -146, -35, null], "600 K": [-417, -225, -71, null], "900 K": [-469, -274, -103, null]}, "conductivity_over_relaxation_time_1e18_per_ohm_m_s": {"300 K": [0.069, 0.69, 6.5, null], "600 K": [0.067, 0.67, 6.4, null], "900 K": [0.065, 0.65, 6.2, null]}, "fermi_level_above_the_conduction_band_bottom_eV": {"300 K": [-0.05, 0.02, 0.19, null], "600 K": [-0.15, -0.02, 0.17, null], "900 K": [-0.27, -0.09, 0.15, null]}, "conductivity_mass_in_electron_masses": {"300 K": [0.41, 0.41, 0.44, null], "600 K": [0.42, 0.42, 0.44, null], "900 K": [0.43, 0.44, 0.45, null]}, "seebeck_mass_in_electron_masses": {"300 K": [0.4, 0.4, 0.41, null], "600 K": [0.4, 0.41, 0.41, null], "900 K": [0.41, 0.41, 0.42, null]}, "highest_power_factor_over_relaxation_time_1e10_W_per_m_K2_s": {"300 K": 2.6, "600 K": 7.3, "900 K": 13}, "doping_at_that_power_factor_per_cm3": {"300 K": 2e+19, "600 K": 6e+19, "900 K": 1e+20}, "seebeck_coefficient_at_that_power_factor_microvolt_per_K": {"300 K": -131, "600 K": -133, "900 K": -132}, "gap_of_these_bands_eV": 2.9}, "structure": {"cell": {"a": 10.135}, "sites": [["Sr", "24d", 0, 0.25, 0.25], ["Sn", "4a", 0, 0, 0], ["O", "8c", 0.25, 0.25, 0.25], ["O", "24e", 0.2105, 0, 0]], "relaxed_in": "r²SCAN", "starting_structure": "a calculated one, made by putting other elements into a structure from the Materials Project or the Crystallography Open Database and relaxing it with the learned potential PET-OMat"}, "ground_state": {"method": "r²SCAN", "program": "dft", "energy_above_hull_meV_per_atom": 31, "magnetic_order": "none"}, "notes_on_the_results": {"notes": ["The bands have a gap of 2.90 eV, against a gap of 2.91 eV without spin–orbit coupling.", "Within 0.3 eV of their bottom, the conduction bands have minima at Γ (one valley).", "A null Seebeck coefficient at one doping is where the Fermi level would lie over 0.5 eV beyond the gap, which wasn't calculated."], "on_the_method": {"known_error": "In our only tests with gaps over 1 eV in r²SCAN, on three oxides and TiCoSb, whose gaps reach 2.2 eV, it fell short of all 14 measured coefficients, typically by a third."}}, "run_times": {"this_property": ["r²SCAN+SOC single point with band energies, 3 runs (15 atoms, 4×4×4 k-mesh): from 11 s (bands at 16 k-points) to 28 s (bands at 68 k-points) on 16 vCPUs (AMD EPYC), summing to 50 s.", "BoltzTraP2, band interpolation and Boltzmann transport (15 atoms, 18 bands, 54 irreducible k-points): 7 s on 4 vCPUs (AMD EPYC).", "BoltzTraP2, band interpolation and search for valleys (15 atoms, 18 bands, 54 irreducible k-points): 4 s on 4 vCPUs (AMD EPYC).", "Together these used 14 vCPU-minutes."]}}